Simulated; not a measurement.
{"formula": "Mg2Ru2Si", "space_group": "P4/mbm", "property": "Bader charges", "method": {"name": "r²SCAN, with Bader's analysis of the density", "program": "our DFT code", "known_error": "In our tests on over 100 crystals, our DFT code's and VASP's mean charges of an element differed by 0.01 e in the median, and by about 0.3 e at most, in perchlorates, where our DFT code's match a calculation with all the electrons."}, "notes": ["A Bader charge is not an oxidation state: in a salt it's usually smaller, and in an alloy it also counts how the atoms share the space.", "Our own script averages the atoms' charges, and gives any maximum of the density on a bond between two like atoms of a non-metal or metalloid to those atoms.", "Electrons between the atoms, as in an electride, count as an atom's unless the density has a maximum there."], "caution": "The crystal's structure or ground state is in some doubt; see the notes after the results.", "values": {"mean_charges_e": {"Mg": 1.57, "Ru": -1.73, "Si": 0.32}, "mean_basin_volumes_Å3": {"Mg": 6.0, "Ru": 26.0, "Si": 16.1}}, "structure": {"cell": {"a": 6.111, "c": 4.29}, "sites": [["Mg", "4g", 0.1663, 0.6663, 0], ["Ru", "4h", 0.3557, 0.8557, 0.5], ["Si", "2b", 0, 0, 0.5]], "relaxed_in": "r²SCAN", "starting_structure": "a calculated one from the Open Quantum Materials Database"}, "ground_state": {"method": "r²SCAN", "program": "our DFT code", "energy_above_hull_meV_per_atom": 20, "magnetic_order": "antiferromagnetic", "kind_of_order_is_decided_in_this_method": false}, "notes_on_the_results": {"notes": ["The remaining notes are on the crystal's structure and ground state.", "The magnetic order is undecided, since the lowest states are too close to rank with confidence. DFT often gives a metal weak moments that the real one lacks, so this one's may not be real."]}, "run_times": {"this_property": ["Our DFT code, r²SCAN single point with Bader charges (20 atoms, 256 k-points, spin-polarised): 34 s on 16 vCPUs (AMD EPYC)."]}}